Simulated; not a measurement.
{"formula": "Sb2Se3", "space_group": "Pnma", "property": "point defect", "of": {"defect": "interstitial H"}, "method": {"name": "r²SCAN+rVV10 supercell at one k-point, searched from several starting structures in PBEsol, corrected for its size, and set against HSE06's band edges, with the energies of the states that are stable or nearly so from a larger supercell of 120 atoms", "program": "VASP 6.6.1, with our DFT code for the band edges and the permittivity, and pydefect 0.10.1 for the correction", "known_error": "Hydrogen's levels were 0.07 eV from measured ones on average in eight semiconductors; formation energies were 0.5 eV off for Schottky and Frenkel pairs, nearly all in halides, and a like calculation of neutral oxygen vacancies was 0.8 eV off; those tests had no larger supercell."}, "notes": ["Charges from +1 to −1 were calculated, in a supercell of 60 atoms whose images lie 11.6 Å apart. There, at one mean-value k-point, away from Γ, VASP relaxed 26 defect structures with PBEsol, and then, with r²SCAN+rVV10, the best at each charge that the defect held. A relaxation stops, often at its first step in the second functional, once it is predicted to gain under 4 meV more in the first or 8 meV in the second, and that gain is counted. One that runs out of steps may have up to 50 meV left. The size correction (after Kumagai and Oba) uses a static permittivity of 13 to 111 by axis.", "H₂ is taken as no richer than at 1000 K and 1 bar, and all else is at 0 K.", "Only its likeliest places were calculated, so a lower one may have been missed. Only the nearest neighbours are listed, so longer bonds may be left out.", "The remaining notes are on the crystal's structure and ground state.", "Without spin–orbit coupling, a narrow gap in r²SCAN+rVV10 of a compound of Sb, Te, Hg or Tl can be too wide as well as too narrow."], "values": {"host_band_gap_eV": 1.41, "stable_charges": [1, -1], "transition_levels": [{"charges": "+1/-1", "above_valence_band_eV": 0.92, "below_conduction_band_eV": 0.48}], "formation_energy_with_fermi_level_at_valence_band_top_eV": {"+1": 0.37, "-1": 2.22}, "formation_energy_with_fermi_level_in_mid_gap_eV": 1.08, "growth_for_these_energies": {"favours_the_defect": "most", "chemical_potentials_from_elements_at_0_K_eV": {"H": -0.71}, "in_equilibrium_with": ["H₂ gas at 1000 K and 1 bar"]}}, "structure": {"cell": {"a": 12.011, "b": 3.989, "c": 11.603}, "sites": [["Sb", "4c", 0.0302, 0.25, 0.1709], ["Sb", "4c", 0.3552, 0.25, 0.9615], ["Se", "4c", 0.0531, 0.25, 0.6287], ["Se", "4c", 0.2104, 0.25, 0.306], ["Se", "4c", 0.3721, 0.25, 0.5542]], "relaxed_in": "r²SCAN+rVV10", "starting_structure": "a measured one from the Crystallography Open Database"}, "ground_state": {"method": "r²SCAN+rVV10", "program": "our DFT code", "energy_above_hull_meV_per_atom": 0, "magnetic_order": "none"}, "notes_on_the_results": {"notes": ["Aligned by the mean electrostatic potential, HSE06's valence-band top lies 0.17 eV below r²SCAN+rVV10's, and its conduction-band bottom 0.15 eV above r²SCAN+rVV10's, whose gap is 1.08 eV with the supercell's settings. These values leave out spin–orbit coupling, which narrows the ground state's gap by 0.08 eV. Unless it is said below, a deep level stays put while those edges move, so its depth changes by that edge's shift.", "With r²SCAN+rVV10, VASP also relaxed the states that are stable or nearly so in a larger supercell, of 120 atoms whose images lie 16.7 Å apart, and corrected them likewise. That changed their energies by −0.01 eV at +1 and +0.08 eV at −1. The results include those changes, while the structures and any other state's energy are the first cell's. Counting from the valence-band top, the first cell alone gave (+1/−1) at 0.88 eV.", "The level (+1/−1) takes more than one electron at once (negative U), and there the charge 0 lies 0.48 eV higher by a hydrogen-like estimate.", "At a charge of +1, it has 1 Se at 1.49 Å. At a charge of −1, it has 1 Sb at 1.78 Å, and one Sb atom has moved 0.9 Å towards it."]}, "run_times": {"this_property": ["Our DFT code, r²SCAN single point (20 atoms, 20 k-points): 16 s on 4 vCPUs (AMD EPYC).", "Our DFT code, r²SCAN single point (20 atoms, 84 k-points): 13 s on 16 vCPUs (AMD EPYC).", "Our DFT code, r²SCAN single point with band energies, 3 runs (20 atoms, 20 k-points): from 10 s (bands at 41 k-points) to 18 s (bands at 59 k-points) on 16 vCPUs (AMD EPYC), summing to 44 s.", "Our DFT code, r²SCAN single point with band energies (20 atoms, 32 k-points, bands at 4 k-points): 24 s on 4 vCPUs (AMD EPYC).", "Our DFT code, HSE06 single point with band energies (20 atoms, 32 k-points, bands at 4 k-points): 4.3 min on 32 vCPUs (AMD EPYC).", "Our DFT code, r²SCAN DFPT Γ-point phonons, permittivity and Born charges with their ground state (20 atoms, 40 k-points, 240-point k-mesh for the density and further k-points of its own for the field's response): 8.1 min on 16 vCPUs (AMD EPYC).", "Our DFT code, r²SCAN DFPT Γ-point phonons with their ground state (20 atoms, 162 k-points): 3.9 min on 16 vCPUs (AMD EPYC).", "pydefect, finite-size charge corrections, 27 runs: 2 to 3 s each on 4 vCPUs, summing to 70 s.", "Its runs, timed or not, include those on the perfect crystal, and any on an element, but not those behind its hull of competing phases."]}}